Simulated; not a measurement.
{"formula": "Ni3Mo2O8(TeO3)", "space_group": "C2/m", "property": "band gap", "method": {"name": "HSE06, without phonons or spin–orbit coupling, but for the values that name the coupling", "program": "dft", "known_error": "In our tests on 44 magnetic insulators of 3d metals, HSE06 missed the measured gap, mostly an edge of absorption, by 0.7 eV on average, and was usually too wide."}, "notes": ["Whether the gap is direct is judged in the zone of the magnetic cell, which is twice as large as the crystal's primitive cell and folds its bands.", "Excitations within a partly filled d shell can absorb light far below this gap.", "That is with the moments along c, and is only an estimate, since a magnet's band edges may be other states in the two methods.", "The remaining notes are on the crystal's structure and ground state.", "r²SCAN+U can choose the wrong magnetic order, or give one to a crystal that really has none."], "values": {"band_gap_eV": 3.85, "gap_type": "indirect", "least_direct_gap_eV": 3.9, "band_gap_with_spin_orbit_eV": 3.84, "sizes_of_the_largest_moments_within_atomic_spheres_μB": {"Ni": 1.71}}, "structure": {"cell": {"a": 9.581, "b": 8.772, "c": 10.097, "beta": 103.41}, "sites": [["Ni", "4i", 0.2391, 0, 0.8901], ["Ni", "8j", 0.2379, 0.1755, 0.6322], ["Mo", "4g", 0, 0.2856, 0], ["Mo", "4i", 0.4667, 0, 0.2628], ["Te", "4i", 0.0841, 0, 0.3154], ["O", "4i", 0.1191, 0, 0.692], ["O", "4i", 0.3682, 0, 0.6052], ["O", "4i", 0.3943, 0, 0.0642], ["O", "8j", 0.1157, 0.1633, 0.9429], ["O", "8j", 0.1195, 0.3461, 0.1698], ["O", "8j", 0.1269, 0.3436, 0.6969], ["O", "8j", 0.1349, 0.1657, 0.4325]], "relaxed_in": "r²SCAN+U (U = 2.4 eV on Ni and 2.7 eV on Mo)", "starting_structure": "a measured one from the Crystallography Open Database"}, "ground_state": {"method": "r²SCAN+U", "program": "dft", "energy_above_hull_meV_per_atom": 0, "band_gap_eV": 2.96, "band_gap_with_spin_orbit_eV": 2.95, "magnetic_order": "antiferromagnetic"}, "notes_on_the_results": {"notes": ["The gap with spin–orbit coupling is HSE06's, less the 0.01 eV that the coupling takes from the gap in r²SCAN+U on this structure."]}, "run_times": {"this_property": ["HSE06 single point with band energies (68 atoms, 6 k-points, bands at 3 k-points, spin-polarised): 2.1 min on 32 vCPUs (AMD EPYC)."]}}